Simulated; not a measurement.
{"formula": "TlSb(AsO4)2", "space_group": "P-3", "property": "phonon spectrum", "method": {"name": "harmonic phonons by finite displacements in r²SCAN", "program": "Our DFT code for the forces and phonopy 4.13 for the interpolation, with our own scripts for the force constants and sums", "known_error": "In our tests of r²SCAN, 11 of 136 crystals with a measured structure had an imaginary mode, and in 7 crystals whose lowest mode was at 20i to 73i cm⁻¹, VASP's lay within 9 cm⁻¹ of it."}, "notes": ["The force constants are from frozen waves at 4 distinct wavevectors, on a superlattice that is at least 9 Å across.", "The LO–TO splitting is from Born charges and ε∞ found by perturbation theory in our DFT code with r²SCAN.", "The optical frequencies at Γ are without the shift of the longitudinal modes.", "The zone's boundary is listed only where a wave doubles the cell.", "The dispersion's lines are in the reciprocal axes of the conventional cell, and run from Γ up to the wave that doubles the primitive cell. A point with * is interpolated, which is least sure for the lowest branches, and can make a real mode imaginary. At ζ = 0 the longitudinal modes have their shift for that direction. On a superlattice under 10 Å across, a low mode with * can be off by half or more, as one was in our test of HfVGe.", "A negative frequency is an imaginary one.", "The vibrations are calculated without spin–orbit coupling, which can shift them with such heavy atoms.", "The remaining notes are on the crystal's structure and ground state.", "The gap in r²SCAN is typically 20 to 30% too narrow, by our tests."], "caution": "Some of these results are doubtful; see the notes after them.", "structure": {"cell": {"a": 4.949, "c": 8.896}, "sites": [["Tl", "1a", 0, 0, 0], ["Sb", "1b", 0, 0, 0.5], ["As", "2d", "1/3", "2/3", 0.297], ["O", "2d", "1/3", "2/3", 0.1137], ["O", "6g", 0.0261, 0.3319, 0.3679]], "relaxed_in": "r²SCAN", "starting_structure": "a calculated one, made by putting other elements into a structure from the Materials Project or the Crystallography Open Database and relaxing it with the learned potential PET-OMat"}, "values": {"has_imaginary_modes": null, "highest_frequency_cm-1": 969, "optical_frequencies_at_gamma_cm-1": [10, 10, 49, 115, 115, 131, 131, 182, 193, 193, 232, 232, 256, 304, 304, 315, 317, 317, 367, 401, 451, 489, 489, 492, 492, 764, 764, 808, 808, 870, 896, 926, 966], "highest_longitudinal_frequency_at_gamma_cm-1": 967, "frequencies_at_zone_boundary_cm-1": {"M": [-4, 27, 36, 49, 78, 112, 128, 131, 146, 150, 189, 195, 206, 220, 226, 241, 287, 300, 302, 335, 341, 354, 411, 432, 468, 514, 514, 542, 762, 803, 810, 851, 870, 916, 928, 932], "L": [7, 35, 40, 64, 84, 106, 123, 127, 130, 155, 191, 194, 207, 224, 225, 248, 284, 294, 303, 329, 347, 356, 409, 434, 467, 513, 514, 542, 762, 803, 811, 848, 871, 913, 931, 931], "A": [8, 8, 28, 28, 36, 51, 101, 101, 142, 142, 183, 184, 184, 236, 236, 262, 307, 307, 314, 314, 337, 367, 401, 472, 489, 489, 492, 492, 763, 763, 808, 808, 895, 903, 964, 969]}, "dispersion_cm-1": {"(ζ, 0, 0)": {"ζ = 0": [0, 0, 0, 10, 33, 49, 115, 115, 131, 134, 182, 193, 193, 232, 256, 262, 304, 315, 317, 317, 328, 367, 401, 451, 489, 489, 492, 526, 764, 764, 808, 870, 891, 896, 926, 966], "ζ = 1/4*": [9, 28, 34, 41, 56, 86, 110, 123, 147, 159, 169, 190, 202, 229, 241, 254, 291, 301, 311, 327, 331, 370, 405, 434, 481, 500, 512, 533, 762, 786, 805, 863, 876, 908, 925, 952], "ζ = 1/2": [-4, 27, 36, 49, 78, 112, 128, 131, 146, 150, 189, 195, 206, 220, 226, 241, 287, 300, 302, 335, 341, 354, 411, 432, 468, 514, 514, 542, 762, 803, 810, 851, 870, 916, 928, 932]}, "(ζ, ζ, 0)": {"ζ = 0": [0, 0, 0, 10, 33, 49, 115, 115, 131, 134, 182, 193, 193, 232, 256, 262, 304, 315, 317, 317, 328, 367, 401, 451, 489, 489, 492, 526, 764, 764, 808, 870, 891, 896, 926, 966], "ζ = 1/3*": [26, 26, 32, 46, 114, 114, 124, 124, 137, 178, 178, 192, 206, 213, 213, 236, 304, 304, 318, 332, 332, 342, 421, 421, 459, 509, 535, 535, 781, 781, 812, 862, 862, 919, 927, 927], "ζ = 1/2": [-4, 27, 36, 49, 78, 112, 128, 131, 146, 150, 189, 195, 206, 220, 226, 241, 287, 300, 302, 335, 341, 354, 411, 432, 468, 514, 514, 542, 762, 803, 810, 851, 870, 916, 928, 932]}, "(0, 0, ζ)": {"ζ = 0": [0, 0, 0, 10, 10, 64, 115, 115, 131, 131, 182, 193, 193, 232, 232, 262, 304, 304, 317, 317, 336, 367, 401, 472, 489, 489, 492, 492, 764, 764, 808, 808, 896, 902, 966, 967], "ζ = 1/4*": [8, 8, 20, 20, 22, 59, 107, 107, 137, 137, 183, 189, 189, 234, 234, 262, 305, 305, 316, 316, 336, 367, 401, 472, 489, 489, 492, 492, 763, 763, 808, 808, 895, 903, 965, 968], "ζ = 1/2": [8, 8, 28, 28, 36, 51, 101, 101, 142, 142, 183, 184, 184, 236, 236, 262, 307, 307, 314, 314, 337, 367, 401, 472, 489, 489, 492, 492, 763, 763, 808, 808, 895, 903, 964, 969]}}, "density_of_states": {"bin_width_cm-1": 50, "percent_of_modes": [11, 4, 10, 9, 10, 4, 11, 2, 5, 4, 7, 0, 0, 0, 0, 5, 4, 5, 7, 1], "percent_imaginary": "<0.1"}, "mean_frequency_cm-1": null, "zero_point_energy_meV_per_atom": null, "vibrational_entropy_J_per_K_mol_atoms": null, "isochoric_heat_capacity_J_per_K_mol_atoms": null}, "ground_state": {"method": "r²SCAN", "program": "our DFT code", "energy_above_hull_meV_per_atom": 0, "magnetic_order": "none"}, "notes_on_the_results": {"notes": ["It isn't settled whether any mode is imaginary. The lowest calculated mode is 4i cm⁻¹ at M. That mode's stiffness is within the calculation's noise of zero. It has 93% of its kinetic energy on Tl, and moves the atoms mostly perpendicular to c. Tl moves furthest.", "The sums over the modes don't count as values, since they need every mode to be real, which is in doubt. With every imaginary mode taken as a real one of the same size, the sums over the zone give a mean frequency of 383 cm⁻¹, a zero-point energy of 71.2 meV per atom, and at 298 K an entropy of 24.2 and a heat capacity of 18.3 J/(K·mol of atoms). The lowest gap in the spectrum runs from 262 to 284 cm⁻¹."]}, "run_times": {"this_property": ["Our DFT code, r²SCAN single point, 15 runs (12 atoms, 96 k-points): 15 to 26 s each on 4 vCPUs (Intel Xeon), summing to 5.9 min.", "Our DFT code, r²SCAN single point, 45 runs (24 atoms, 48 k-points): 8 to 32 s each on 16 vCPUs, summing to 14 min.", "Our DFT code, r²SCAN DFPT permittivity and Born charges with their ground state (12 atoms, 75 k-points, further k-points of its own for the field's response): 18 s on 16 vCPUs (Intel Xeon).", "phonopy, phonon spectrum and thermal properties from given force constants (12 atoms): 6 s on 4 vCPUs (AMD EPYC).", "phonopy, phonon density of states from given force constants (12 atoms): 3 s on 4 vCPUs (AMD EPYC).", "phonopy, phonon dispersion from given force constants (12 atoms): 2 s on 4 vCPUs (AMD EPYC).", "Together these used 4.2 vCPU-hours."]}}